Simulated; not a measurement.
{"material": "amorphous SiO₂/largely crystalline HfO₂ with an oxide layer of 75% Te and 25% Sr", "family": "dipole layers between amorphous silica and largely crystalline hafnia", "design": {"dopant": "Sr", "codopant": "Te", "share": 75}, "added_cations_1e14_per_cm2": {"Sr": 1.81, "Te": 5.44}, "method": "Learned potentials made this structure. NEP89 quenched the two films, and PET-MAD relaxed them, and then, with every mass set to 25 u, melted the middle of the stack at 5000 K, held it at 3200 K for 4.5 ps, cooled it to 1400 K in 9 ps and then to 100 K, and relaxed it. r²SCAN at 500 eV (PAW, Γ point, dipole correction) then relaxed it for up to 12 steps, towards 0.12 eV/Å. Atoms tagged 0 stayed where the potentials put them, and those tagged 2 moved as one body. The undoped stacks' and crystalline oxides' values were calculated beforehand in the DFT code, with the same PAW files. A threshold shift is the vacuum step of a blank, which is the same stack with a layer of HfO₂, less this stack's.", "check_against_measurements": "This method missed its check: for six elements, differences between mean shifts were 0.32 V off, where 0.25 was allowed and predicting no change gives 0.44. That supports a large change's direction, and not its size. The other quantities are unchecked. Measured with Sr alone, in other stacks: the most negative of five caps of unknown dose (Kirsch et al., Applied Physics Letters, 2008), whose shifts were 0.25 to 0.6 V in size (Sivasubramani et al., VLSI Symposium 2007). No measured shift was compared for Te.", "limits": "There is no silicon channel, gate metal or fixed charge, and the layer was put at the interface by hand. The potentials have no explicit long-range electrostatics. PET-MAD's energies favour large dipoles more than r²SCAN's do, so it probably exaggerates differences between layers. The slab's free faces can set its gap. The melt's height is fixed by an assumed volume for each oxide, which the added thickness mostly repeats.", "note": "This is one small glass. Its step scatters from glass to glass by 0.6 to 1.2 V, depending on the layer, so only the mean of many is a prediction. A state's shares are as the DFT code divides it among the atoms, and another division would give other shares.", "zero_of_the_shifts": "The blank only adds HfO₂ to HfO₂, which should shift nothing, yet its vacuum step lies 0.26 ± 0.05 V from that of the stack with no layer, for an unknown cause. So the zero of these shifts is unsure by about that much, and those from the blank were mostly more negative than the measured ones.", "threshold_shift_of_all_cells_V": {"mean": -0.873, "standard_error": 0.079, "cells": 127, "mean_from_the_stack_with_no_layer": -0.61}, "r2SCAN": {"vacuum_step_hafnia_less_silica_eV": 0.314, "slab_gap_eV": 2.373, "highest_filled_state_shares": {"Si": 0.0, "O": 0.96, "Hf": 0.04, "Te": 0.0, "Sr": 0.0}, "lowest_empty_state_shares": {"Si": 0.03, "O": 0.42, "Hf": 0.0, "Te": 0.54, "Sr": 0.0}, "threshold_shift_V": -2.093, "largest_force_left_eV_per_angstrom": 0.101, "dopants": {"Sr": {"effective_coordination_number": 5.92, "oxygen_bond_angstrom": 2.577, "share_of_its_oxygens_on_Si": 0.31, "share_of_its_oxygens_on_Hf": 0.69}, "Te": {"effective_coordination_number": 3.34, "oxygen_bond_angstrom": 1.925, "share_of_its_oxygens_on_Si": 0.35, "share_of_its_oxygens_on_Hf": 0.55}}, "Si_O_Si_bridges": 43, "oxygens_on_one_Si": 10, "O_O_bonds": 0}, "structure_from_the_learned_potentials": {"cell_angstrom": [10.5, 10.5, 30.0], "elements": "Si O O Si O O O O O O O O O O Si O O O O Si O Si O Si O O O Si O O Si O Si Si O O O O O Si O O Si Si Si Si Si O O O O O O Si Si O O O Si Si Si Si O O O O O O Si Si O O O O O Hf O O Hf Hf O O O Hf Hf O Hf O Hf O O Hf O O O O O O O O O O Hf Hf O Hf O Hf Hf Hf O O Hf O O O O O O O O Hf O O O O O O Hf O O Hf O Hf Hf O Hf O Hf Hf Hf O O O O O O O O O O O O Te Te Te Te O Te O Sr Sr O Te O O", "tags": "0110000011001011011111110101001001100110111010111110011011000011000001101222211212122212221112222212212111211111211122111211212112221111222121221111111111111111111111", "positions_angstrom": [[5.218, 5.362, 8.108], [0.983, 5.78, 11.663], [7.782, 3.721, 9.356], [4.324, 3.213, 6.22], [1.137, 1.319, 6.035], [6.629, 0.207, 6.238], [0.399, 10.289, 8.19], [4.559, 6.758, 7.55], [1.536, 5.309, 9.132], [1.553, 2.504, 13.253], [2.836, 3.386, 5.578], [2.194, 7.564, 6.765], [0.935, 7.925, 9.883], [7.838, 1.337, 8.355], [1.327, 3.681, 9.236], [9.199, 5.746, 10.225], [4.456, 1.588, 6.348], [9.394, 9.558, 10.12], [7.466, 8.134, 12.029], [6.551, 3.393, 14.834], [5.371, 5.452, 9.699], [4.486, 9.727, 9.549], [3.764, 10.446, 10.816], [5.394, 2.881, 11.987], [0.028, 6.51, 5.617], [10.03, 3.55, 11.977], [10.154, 7.907, 7.77], [1.588, 6.484, 10.286], [5.563, 3.87, 5.344], [4.366, 4.037, 7.642], [0.855, 2.555, 11.84], [4.326, 9.26, 6.397], [7.028, 4.199, 6.045], [9.138, 4.556, 9.082], [0.331, 1.068, 11.345], [3.38, 8.829, 8.762], [7.637, 2.713, 6.254], [5.637, 8.748, 10.18], [4.53, 1.641, 12.624], [1.472, 2.885, 6.314], [5.31, 6.801, 11.998], [9.099, 10.092, 12.661], [8.743, 8.522, 12.93], [0.607, 7.782, 6.447], [4.534, 5.727, 11.059], [0.201, 0.11, 6.568], [9.441, 0.285, 11.211], [4.444, 4.253, 11.813], [8.298, 1.364, 10.867], [6.41, 3.375, 13.187], [8.43, 8.285, 14.527], [1.792, 2.91, 7.906], [9.182, 0.542, 6.257], [5.91, 8.293, 11.718], [7.475, 2.169, 9.738], [9.522, 5.233, 7.667], [6.045, 2.388, 10.571], [1.872, 3.074, 10.632], [10.381, 8.952, 9.003], [7.81, 1.194, 6.753], [5.103, 0.162, 6.79], [3.623, 8.076, 7.336], [10.234, 3.398, 9.279], [5.176, 2.866, 15.536], [5.194, 0.178, 8.397], [0.514, 9.245, 5.733], [6.644, 5.122, 7.34], [0.252, 3.848, 5.841], [9.777, 5.136, 6.079], [4.087, 0.053, 12.432], [0.679, 7.162, 17.327], [8.309, 4.967, 5.358], [5.239, 1.994, 18.646], [5.536, 8.508, 22.832], [5.537, 5.789, 22.647], [2.039, 7.044, 24.229], [2.038, 5.79, 22.647], [5.777, 4.381, 18.545], [8.959, 5.1, 20.085], [5.534, 1.788, 24.221], [7.216, 9.707, 21.024], [3.784, 0.495, 24.585], [3.84, 9.62, 20.917], [7.285, 9.626, 23.118], [0.286, 4.381, 23.135], [2.034, 3.263, 22.839], [4.351, 3.282, 17.376], [7.283, 2.935, 24.655], [9.033, 1.788, 24.223], [9.036, 3.266, 22.842], [2.662, 2.485, 16.642], [6.352, 5.913, 17.268], [6.928, 1.855, 20.622], [7.285, 8.19, 24.651], [2.03, 0.54, 22.634], [9.04, 5.794, 22.654], [9.033, 0.541, 22.634], [2.038, 8.51, 22.831], [2.754, 6.705, 19.368], [0.284, 2.935, 24.656], [5.534, 0.537, 22.633], [9.244, 0.222, 16.048], [3.786, 4.378, 23.128], [2.183, 0.878, 20.526], [8.214, 5.314, 18.031], [4.081, 8.342, 19.227], [3.788, 8.192, 24.65], [2.646, 6.258, 17.207], [5.575, 3.428, 20.356], [2.132, 4.911, 20.263], [1.334, 4.888, 16.212], [3.508, 8.147, 17.326], [5.537, 7.042, 24.23], [9.225, 2.732, 19.661], [5.835, 7.201, 18.869], [4.038, 1.781, 20.833], [7.283, 0.494, 24.59], [3.789, 5.747, 24.602], [0.603, 1.089, 18.047], [4.383, 5.328, 16.592], [2.378, 9.903, 18.94], [3.787, 9.626, 23.114], [7.237, 4.47, 20.943], [3.891, 4.435, 20.998], [7.287, 5.747, 24.608], [8.104, 8.113, 17.31], [9.037, 8.513, 22.84], [1.71, 2.714, 19.811], [8.953, 0.991, 20.539], [5.536, 3.262, 22.836], [0.294, 5.747, 24.611], [2.033, 1.788, 24.222], [8.662, 7.09, 19.994], [5.506, 0.437, 20.447], [7.527, 8.55, 19.339], [2.774, 4.399, 18.347], [0.288, 9.628, 23.116], [0.281, 0.493, 24.591], [9.039, 7.045, 24.236], [1.141, 3.021, 17.809], [7.286, 4.38, 23.133], [1.749, 9.913, 16.052], [3.784, 2.936, 24.651], [0.291, 8.191, 24.65], [6.033, 7.501, 15.826], [0.3, 0.102, 20.85], [2.992, 10.045, 13.507], [0.11, 4.825, 18.486], [2.643, 7.297, 15.096], [0.268, 4.771, 21.016], [8.495, 10.384, 18.938], [6.998, 4.733, 15.588], [3.159, 6.501, 10.706], [3.334, 9.002, 15.341], [9.549, 1.714, 15.004], [10.055, 5.701, 16.842], [9.647, 5.512, 12.102], [5.354, 9.499, 12.669], [0.812, 9.774, 17.774], [7.65, 2.182, 15.176], [7.789, 2.125, 17.819], [2.919, 3.849, 14.429], [5.622, 9.673, 18.878], [7.229, 8.94, 15.87], [9.899, 7.504, 12.53], [9.946, 2.917, 16.433]]}, "structure_after_r2SCAN": {"cell_angstrom": [10.5, 10.5, 30.0], "elements": "Si O O Si O O O O O O O O O O Si O O O O Si O Si O Si O O O Si O O Si O Si Si O O O O O Si O O Si Si Si Si Si O O O O O O Si Si O O O Si Si Si Si O O O O O O Si Si O O O O O Hf O O Hf Hf O O O Hf Hf O Hf O Hf O O Hf O O O O O O O O O O Hf Hf O Hf O Hf Hf Hf O O Hf O O O O O O O O Hf O O O O O O Hf O O Hf O Hf Hf O Hf O Hf Hf Hf O O O O O O O O O O O O Te Te Te Te O Te O Sr Sr O Te O O", "tags": "0110000011001011011111110101001001100110111010111110011011000011000001101222211212122212221112222212212111211111211122111211212112221111222121221111111111111111111111", "positions_angstrom": [[5.218, 5.362, 8.108], [1.043, 5.79, 11.622], [7.803, 3.738, 9.329], [4.324, 3.213, 6.22], [1.137, 1.319, 6.035], [6.629, 0.207, 6.238], [0.399, 10.289, 8.19], [4.559, 6.758, 7.55], [1.578, 5.359, 9.095], [1.631, 2.421, 13.144], [2.836, 3.386, 5.578], [2.194, 7.564, 6.765], [0.954, 7.959, 9.87], [7.838, 1.337, 8.355], [1.363, 3.732, 9.214], [9.201, 5.759, 10.229], [4.456, 1.588, 6.348], [9.353, 9.595, 10.052], [7.496, 8.22, 11.951], [6.774, 3.559, 14.516], [5.405, 5.49, 9.688], [4.487, 9.736, 9.526], [3.782, 10.541, 10.731], [5.426, 2.958, 11.841], [0.028, 6.51, 5.617], [10.119, 3.601, 11.987], [10.154, 7.907, 7.77], [1.63, 6.528, 10.264], [5.563, 3.87, 5.344], [4.366, 4.037, 7.642], [0.908, 2.572, 11.759], [4.326, 9.26, 6.397], [7.028, 4.199, 6.045], [9.154, 4.576, 9.091], [0.327, 1.148, 11.156], [3.38, 8.829, 8.762], [7.637, 2.713, 6.254], [5.627, 8.756, 10.148], [4.586, 1.737, 12.534], [1.472, 2.885, 6.314], [5.339, 6.866, 11.988], [9.18, 10.153, 12.553], [8.829, 8.581, 12.782], [0.607, 7.782, 6.447], [4.567, 5.805, 11.04], [0.201, 0.11, 6.568], [9.441, 0.354, 11.108], [4.437, 4.315, 11.749], [8.252, 1.41, 10.853], [6.572, 3.486, 12.87], [8.607, 8.356, 14.368], [1.792, 2.91, 7.906], [9.182, 0.542, 6.257], [5.936, 8.358, 11.693], [7.454, 2.198, 9.696], [9.522, 5.233, 7.667], [5.978, 2.424, 10.402], [1.944, 3.13, 10.588], [10.381, 8.952, 9.003], [7.81, 1.194, 6.753], [5.103, 0.162, 6.79], [3.623, 8.076, 7.336], [10.273, 3.447, 9.3], [5.4, 3.049, 15.22], [5.194, 0.178, 8.397], [0.514, 9.245, 5.733], [6.644, 5.122, 7.34], [0.252, 3.848, 5.841], [9.777, 5.136, 6.079], [4.117, 0.16, 12.328], [0.905, 7.304, 16.973], [8.309, 4.967, 5.358], [5.532, 2.135, 18.262], [5.946, 8.706, 22.416], [5.947, 5.987, 22.232], [2.449, 7.241, 23.813], [2.448, 5.988, 22.232], [6.11, 4.514, 18.156], [9.349, 5.29, 19.694], [5.944, 1.986, 23.805], [7.579, 9.892, 20.621], [4.194, 0.693, 24.17], [4.235, 9.8, 20.512], [7.695, 9.824, 22.702], [0.696, 4.578, 22.719], [2.443, 3.461, 22.423], [4.595, 3.436, 17.065], [7.692, 3.133, 24.239], [9.443, 1.986, 23.808], [9.446, 3.464, 22.426], [2.909, 2.62, 16.339], [6.604, 6.084, 16.911], [7.332, 2.019, 20.138], [7.695, 8.388, 24.235], [2.439, 0.737, 22.218], [9.45, 5.992, 22.238], [9.442, 0.739, 22.219], [2.448, 8.708, 22.415], [3.08, 6.879, 18.998], [0.694, 3.132, 24.241], [5.944, 0.735, 22.218], [9.342, 0.368, 15.768], [4.196, 4.576, 22.712], [2.6, 1.069, 20.158], [8.522, 5.541, 17.61], [4.419, 8.498, 18.861], [4.197, 8.389, 24.234], [2.885, 6.417, 16.83], [5.971, 3.608, 19.989], [2.521, 5.095, 19.906], [1.587, 5.039, 15.822], [3.775, 8.301, 16.989], [5.947, 7.24, 23.814], [9.643, 2.879, 19.192], [6.146, 7.34, 18.539], [4.435, 1.96, 20.474], [7.692, 0.691, 24.174], [4.199, 5.944, 24.186], [0.858, 1.222, 17.667], [4.646, 5.493, 16.274], [2.746, 10.117, 18.564], [4.197, 9.824, 22.698], [7.643, 4.634, 20.526], [4.292, 4.617, 20.584], [7.697, 5.944, 24.192], [8.34, 8.292, 16.984], [9.447, 8.71, 22.424], [2.07, 2.863, 19.434], [9.364, 1.162, 20.122], [5.946, 3.46, 22.42], [0.704, 5.945, 24.195], [2.442, 1.986, 23.806], [9.046, 7.266, 19.604], [5.886, 0.614, 20.023], [7.877, 8.698, 18.99], [3.016, 4.579, 17.971], [0.698, 9.826, 22.7], [0.691, 0.691, 24.175], [9.449, 7.243, 23.82], [1.363, 3.161, 17.483], [7.696, 4.578, 22.717], [1.891, 9.98, 15.817], [4.194, 3.134, 24.235], [0.701, 8.389, 24.234], [6.223, 7.718, 15.551], [0.706, 0.246, 20.416], [2.976, 10.14, 13.322], [0.364, 4.985, 18.059], [2.87, 7.462, 14.788], [0.65, 4.95, 20.602], [8.889, 10.512, 18.566], [7.237, 4.932, 15.186], [3.202, 6.579, 10.663], [3.504, 9.174, 15.104], [9.741, 1.785, 14.671], [10.292, 5.869, 16.437], [9.718, 5.566, 12.084], [5.382, 9.604, 12.591], [1.084, 9.907, 17.588], [7.873, 2.362, 14.837], [8.055, 2.26, 17.467], [3.075, 3.85, 14.178], [5.98, 9.822, 18.457], [7.413, 9.148, 15.623], [9.949, 7.557, 12.293], [10.211, 3.019, 16.027]]}, "run_times": ["melt and quench of 2 cells with the learned potential PET-MAD, 64 runs (166 atoms): 2,461 to 4,590 s each on 4 vCPUs (AMD EPYC, Intel Xeon).", "r²SCAN relaxation, 128 runs (166 atoms): 135 to 1,340 s each on 16 vCPUs (AMD EPYC, Intel Xeon).", "HSE06 single point, 3 runs (166 atoms): 553 to 999 s each on 16 vCPUs (AMD EPYC, Intel Xeon)."]}